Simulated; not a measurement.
{"formula": "Na3Y3HfSe8", "space_group": "R-3m", "property": "spin–orbit splittings at the band edges", "method": {"name": "r²SCAN with spin–orbit coupling", "program": "dft", "known_error": "In our tests on 11 semiconductors with no atom heavier than tellurium, r²SCAN's split-off energies were typically 5% under the measured ones (in Carrier and Wei, arXiv:cond-mat/0403409), while its gaps are usually too narrow, and its spin splittings have had only one test against measurement (Sakano et al., arXiv:1205.3005)."}, "notes": ["The bands, and so the gap, were made self-consistent with spin–orbit coupling, with no atom moved.", "The crystal has an inversion, which with time reversal keeps every level twofold, so no band's spins are split.", "The remaining notes are on the crystal's structure and ground state.", "The gap in r²SCAN+rVV10 is typically 20 to 30% too narrow, by our tests.", "With spin–orbit coupling a gap in r²SCAN+rVV10 is usually too narrow, so it needn't be nearer the real one than the gap without."], "values": {"r²SCAN_gap_without_the_coupling_eV": 1.87, "r²SCAN_gap_with_the_coupling_eV": 1.71, "valence_top_at": "Γ", "conduction_bottom_at": "Γ", "valence_split_off_energy_eV": 0.44, "valence_spin_splitting_meV": 0, "valence_spin_splitting_coefficient_α_eV_Å": 0, "conduction_split_off_energy_eV": 0.08, "conduction_spin_splitting_meV": 0, "conduction_spin_splitting_coefficient_α_eV_Å": 0}, "structure": {"cell": {"a": 8.098, "c": 20.717}, "sites": [["Na", "9d", 0.5, 0, 0.5], ["Y", "9e", 0.5, 0, 0], ["Hf", "3a", 0, 0, 0], ["Se", "6c", 0, 0, 0.2553], ["Se", "18h", 0.1582, 0.8418, 0.0747]], "relaxed_in": "r²SCAN+rVV10", "starting_structure": "a calculated one from the Alexandria database"}, "ground_state": {"method": "r²SCAN+rVV10", "program": "dft", "energy_above_hull_meV_per_atom": 14, "magnetic_order": "none"}, "notes_on_the_results": {"notes": ["Without the coupling, the valence edge at Γ has three levels within 213 meV. With it, the second pair of levels there lies 128 meV lower than the first, and the third 540 meV lower. That fits one threefold level which the crystal field has split, with a split-off energy of 438 meV, though the levels' orbitals weren't examined.", "Without the coupling, the conduction edge at Γ has three levels within 159 meV. With it, the second pair of levels there lies 153 meV higher than the first, and the third 196 meV higher. That fits one threefold level which the crystal field has split, with a split-off energy of 80 meV, though the levels' orbitals weren't examined."]}, "run_times": {"this_property": ["r²SCAN single point, 2 runs (15 atoms): 13 s (3×3×3 k-mesh) and 16 s (100 k-points) on 4 vCPUs (Intel Xeon).", "r²SCAN single point with band energies, 2 runs (15 atoms, 3×3×3 k-mesh): 10 s (bands at 3 k-points) and 27 s (bands at 35 k-points) on 4 vCPUs (Intel Xeon).", "r²SCAN+SOC single point with band energies (15 atoms, 3×3×3 k-mesh, with a search for the band edges over many further k-points): 22 s on 16 vCPUs (Intel Xeon).", "Together these used 10 vCPU-minutes."]}}